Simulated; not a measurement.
{"formula": "LaCoF5", "space_group": "C2/c", "property": "orbital make-up of the electronic states", "method": {"name": "r²SCAN+U (U = 2.3 eV on Co), with Löwdin's projections of the states", "program": "our DFT code", "known_error": "In our tests on eleven compounds of Cr to Ni, VASP's U, which acts on other orbitals than our DFT code's, gave the d states 1 to 9 points more of the valence edge, in one made the lowest empty state another band's, and moved the d states' centre up by up to 0.4 eV and the anion's p down by up to 0.6 in the five where those were compared, while another choice of orbitals often changes a share by 10 to 60% of itself."}, "notes": ["Our DFT code projects the states on free atoms' orbitals, made orthogonal by Löwdin's method, and our own script averages over energy, so counts and shares are approximate.", "A shell's centre is the mean energy of the middle 80% of its filled states, over all its element's atoms, and its marks are the means around their 10% and 90% points. Its count includes its share of the bonds, so a formally empty shell has one too.", "What a shell has below the lowest energy that is counted, as in the 2s bands of N, O and F, is left out, so its count can be short.", "Energies are from the valence-band top, and states are counted down to −12 eV. A shell may have gaps between its marks, so its centre is a mean and needn't be a level. Weight in a distant band can pull a mark far out, and the centre too.", "The U lowers the filled states of the shell that it acts on and raises the empty ones, so these figures depend on its size.", "The shares of the highest filled and the lowest empty state are means over any states that are degenerate with them. Those within 0.3 eV can differ, since a flatter band nearby can outweigh that state.", "The rest of the states lies in shells that aren't named, such as most elements' outer s, or in no orbital, as between the atoms. Most metals' empty p shells aren't projected on, so their neighbours' counts and shares take in part of that weight.", "The d shell of La is wide enough to take in part of the neighbours' states, so its weight in the filled states can be too high.", "The f shell of La is empty in the free atom, so its count is mixed in from other states, and its weight in the filled states depends much on the projection.", "The remaining notes are on the crystal's structure and ground state.", "In our tests on five chlorides and bromides, the gap in r²SCAN with a U was up to 1.5 eV too narrow. We have tested no fluoride, whose gap may be several eV too narrow.", "r²SCAN+U can choose the wrong magnetic order, or give one to a crystal that really has none."], "caution": "The crystal's structure or ground state is in some doubt; see the notes after the results.", "values": {"filled_shells": {"La 5d": {"electrons_per_atom": 0.9, "centre_eV": -4.35, "lower_mark_eV": -5.6, "upper_mark_eV": -2.7}, "La 4f": {"electrons_per_atom": 0.2, "centre_eV": -3.63, "lower_mark_eV": -4.9, "upper_mark_eV": -1.9}, "Co 3d": {"electrons_per_atom": 7.1, "centre_eV": -2.11, "lower_mark_eV": -5.2, "upper_mark_eV": -0.1}, "F 2p": {"electrons_per_atom": 5.6, "centre_eV": -3.76, "lower_mark_eV": -5.2, "upper_mark_eV": -2.5}}, "shares_within_0.3_eV_of_the_valence_band_top_percent": {"Co 3d": 88, "F 2p": 11, "the rest": 1}, "shares_within_0.3_eV_of_the_conduction_band_bottom_percent": {"Co 3d": 95, "F 2p": 2, "La 4f": 2, "La 5d": 1, "the rest": 1}, "shares_of_the_highest_filled_state_percent": {"Co 3d": 86, "F 2p": 13}, "shares_of_the_lowest_empty_state_percent": {"Co 3d": 94, "La 5d": 2, "F 2p": 2, "La 4f": 1, "the rest": 1}}, "structure": {"cell": {"a": 9.355, "b": 6.788, "c": 7.965, "beta": 114.84}, "sites": [["La", "4e", 0, 0.444, 0.25], ["Co", "4a", 0, 0, 0], ["F", "4e", 0, 0.0894, 0.25], ["F", "8f", 0.01, 0.3043, 0.9695], ["F", "8f", 0.2322, 0.0222, 0.6201]], "relaxed_in": "r²SCAN+U (U = 2.3 eV on Co)", "starting_structure": "a calculated one from the Alexandria database"}, "ground_state": {"method": "r²SCAN+U", "program": "our DFT code", "energy_above_hull_meV_per_atom": 106, "magnetic_order": "antiferromagnetic"}, "notes_on_the_results": {"notes": ["The remaining notes are on the crystal's structure and ground state.", "The electrons with a U may settle in several states, and this is the lowest that a search found in this cell."]}, "run_times": {"this_property": ["Our DFT code, r²SCAN+U single point with density of states (14 atoms, 100 k-points, 968-point k-mesh for the density of states, spin-polarised): 1.7 min on 16 vCPUs (AMD EPYC)."]}}